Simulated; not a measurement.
{"formula": "CuPd2O5", "space_group": "C2/c", "property": "effective masses", "method": {"name": "r²SCAN without spin–orbit coupling or phonons, as the bare bands' conductivity masses, averaged over each edge's carriers at 300 K", "program": "The DFT code and BoltzTraP2 26.3.1", "known_error": "We have no test on magnets, whose masses depend strongly on the functional."}, "notes": ["A carrier's mass is the harmonic mean over directions.", "The distance to the next band is the least at one k-point, among the states within 0.1 eV of the edge.", "The moments are held in their order, which a real crystal may have lost at 300 K. Another order, even of nearly the same energy, can halve or double a heavy mass.", "The remaining notes are on the crystal's structure and ground state.", "r²SCAN binds monovalent Cu in oxides too weakly against divalent Cu and the metal, by about 0.1 eV for each Cu atom in our test against measurement. So it makes Cu₂O unstable against CuO and Cu, though the real one is stable.", "r²SCAN can choose the wrong magnetic order, or give one to a crystal that really has none."], "caution": "Some of these results are doubtful; see the notes after them.", "structure": {"cell": {"a": 10.551, "b": 5.057, "c": 6.988, "beta": 113.59}, "sites": [["Cu", "4a", 0, 0, 0], ["Pd", "8f", 0.1862, 0.4965, 0.3806], ["O", "4e", 0, 0.3075, 0.25], ["O", "8f", 0.1299, 0.1549, 0.9369], ["O", "8f", 0.1874, 0.3092, 0.6299]], "relaxed_in": "r²SCAN", "starting_structure": "a calculated one from the Open Quantum Materials Database"}, "values": {"electron_mass_mₑ": 1.5, "electron_masses_by_direction_mₑ": {"at 2° from [10−1]": 1.4, "along b": 1.4, "at 23° from [101]": 2.0}, "electron_density_of_states_mass_mₑ": 1.6, "effective_density_of_conduction_states_at_300_K_per_cm3": 5.2e+19, "distance_to_the_next_conduction_band_of_its_spin_eV": 0.04, "hole_mass_mₑ": 3.0, "hole_masses_by_direction_mₑ": {"along b": 1.8, "at 3° from c": 2.5, "at 3° from the normal to the bc plane": 20}, "hole_density_of_states_mass_mₑ": 3.9, "effective_density_of_valence_states_at_300_K_per_cm3": 2e+20, "distance_to_the_next_valence_band_of_its_spin_eV": 0.11}, "ground_state": {"method": "r²SCAN", "program": "dft", "energy_above_hull_meV_per_atom": 81, "magnetic_order": "antiferromagnetic", "kind_of_order_is_decided_in_this_method": false}, "notes_on_the_results": {"notes": ["The gap of these bands, 0.39 eV, is well under HSE06's, 1.61, but HSE06 can overstate the gaps of such compounds, so either may be the nearer.", "The magnetic cell is twice as large as the crystal's primitive cell. That folds the bands, so the next band can be the same one, brought from another wavevector.", "The remaining notes are on the crystal's structure and ground state.", "The magnetic order is undecided, since the lowest states are too close to rank with confidence.", "The gap depends on the order: in r²SCAN and on the same k-points, another state, with a net moment of 1.0 μB per formula unit, has a gap that is 0.10 eV narrower.", "Without a U, the gap in r²SCAN of a compound with moments on an open d shell can be several times too narrow."]}, "run_times": {"this_property": ["r²SCAN single point with band energies, 8 runs (32 atoms, 120 k-points, spin-polarised): from 24 s (bands at 1 k-point) to 2.1 min (bands at 280 k-points) on 16 vCPUs (AMD EPYC), summing to 10 min.", "BoltzTraP2, band interpolation and Boltzmann transport (32 atoms, 16 bands, 531 irreducible k-points): 8 s on 4 vCPUs (AMD EPYC).", "Together these used 2.8 vCPU-hours."]}}